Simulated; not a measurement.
{"formula": "Nb", "space_group": "Im-3m", "property": "sound speeds, the Debye temperature, and rough estimates of the thermal conductivity", "method": {"name": "Christoffel's equation for sound, starting from the crystal as relaxed in r²SCAN+D4", "program": "dft", "run_in": "r²SCAN+D4", "by_quantity": ["Debye temperature, longitudinal speed of sound, transverse speed of sound: r²SCAN+D4, from the elastic constants"], "in_general": "The elastic constants, from strained cells in the ground state's own method, give the speeds and the Debye temperature. Cahill's model gives the conductivity of a glass, and Slack's formula a rough one for the crystal, with no scattering calculated and the anharmonicity guessed from Poisson's ratio. In our test on 51 measured crystals, with r²SCAN's elastic constants, Slack's was typically off by a factor of 2.6, either way. The ground state's own program gives the stresses. Our own scripts fit the elastic constants to them, and apply the published formulas."}, "structure": {"cell": {"a": 3.297}, "sites": [["Nb", "2a", 0, 0, 0]], "relaxed_in": "r²SCAN+D4", "starting_structure": "a measured one from the Crystallography Open Database"}, "values": {"longitudinal_sound_speed_of_a_polycrystal_in_km/s": 4.95, "shear_sound_speed_of_a_polycrystal_in_km/s": 1.69, "Debye_mean_of_the_sound_speeds_in_km/s": 1.81, "highest_sound_speed_in_any_direction_in_km/s": 5.45, "lowest_sound_speed_in_any_direction_in_km/s": 1.2, "acoustic_impedance_of_a_polycrystal_in_MRayl": 42.6, "Debye_temperature_from_the_elastic_constants_in_K": 206, "least_lattice_thermal_conductivity_at_300_K_by_Cahill's_model_in_W/(m_K)": 0.62, "lattice_thermal_conductivity_at_300_K_by_Slack's_formula_in_W/(m_K)": null}, "notes_on_the_results": {"notes": ["Sound, from the elastic constants by the DFT code's r²SCAN+D4: in a polycrystal 4.95 km/s lengthwise and 1.69 in shear, from a bulk modulus of 178 GPa, a shear modulus of 24.5 GPa and a density of 8.61 g/cm³. Its acoustic impedance is 42.6 MRayl.", "The three waves' speeds in km/s are 5.45, 1.20 and 1.20 along a. Over all directions they range from 1.20 to 5.45.", "Debye temperature: 206 K, from a mean speed of 1.81 km/s, which is over the single crystal's directions and weights the slowest waves most.", "Cahill's model gives 0.62 W/(m K) at 300 K for the conductivity that its lattice would have as a glass, which is roughly the least that it could have.", "In r²SCAN+D4 it is a metal, whose electrons carry and scatter heat, so Slack's estimate is left out.", "A scan of these strained cells with the program dftd4 found no sharp step in D4."]}, "run_times": {"this_calculation": ["r²SCAN+D4 relaxation in a fixed cell for the elastic constants, 2 runs (1 atom, 29×29×29 k-mesh, 1 step): 5 s each on 16 vCPUs (AMD EPYC).", "r²SCAN+D4 relaxation in a fixed cell for the elastic constants (1 atom, 29×29×29 k-mesh, 1 step): 6 s on 4 vCPUs (Intel Xeon).", "dftd4, D4 dispersion coefficients under strain (1 atom): 1 s on 4 vCPUs (AMD EPYC).", "Together these used 3.1 vCPU-minutes."]}}